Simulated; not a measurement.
{"formula": "WMo2Fe", "space_group": "Cmm2", "property": "relaxed structure and formation energy", "method": {"name": "r²SCAN", "program": "dft", "known_error": "On magnetic metals in our tests, it missed measured formation enthalpies by 0.08 eV per atom and volumes by 2% on average. Its competing phases and elements may have used any of our builds. Put on one zero, their energies agreed within 0.13 meV per atom in nine of ten, but about one magnetic run in fifty ended in another state."}, "notes": ["A learned potential took the relaxation's first steps, and DFT finished it. No distortion of lower symmetry was looked for, except any that an order of spins or orbitals brings, so the crystal may be unstable against one.", "The values with spin–orbit coupling rest on a further run, with no atom moved and the spins started along c. All the others leave it out.", "The hull is built from a list of measured and predicted phases of these elements, in the same method. Most of those were relaxed by a learned potential and then loosely by DFT, which in a few left the potential's cell as it was.", "In our tests the cohesive energies of 22 transition metals missed by 0.4 eV per atom on average, and a compound carries its elements' errors in proportion.", "The states at the Fermi level are averaged over about 0.1 eV.", "A label such as Mo1 counts that element's sites, in the structure's order.", "The formation energy is relative to bcc W, bcc Mo and ferromagnetic bcc Fe.", "Our list of phases has no other structure of this formula, so none was compared.", "r²SCAN puts the magnetic metals Cr, Fe and Co too low in energy beside many of their compounds, so one that has been made can seem unstable, most of all where that element is among its competing phases. In our tests, the formation energies of CoSb, Co₂P, Zr₂Co, HfCo₂, FeGe, FeSi and Cr₃Si lay about 0.1 to 0.2 eV per atom above measured ones, but those of Pt's alloys with Cr or Fe (CrPt₃, FePt, FePt₃ and Fe₃Pt) lay about as far below.", "r²SCAN can give a metal moments that are too large, or that the real one lacks, and can choose the wrong order."], "values": {"formation_energy_eV_per_atom": 0.096, "energy_above_hull_meV_per_atom": 100, "cohesive_energy_eV_per_atom": 5.88, "band_gap_eV": 0.0, "states_at_fermi_level_per_eV_per_atom": 0.53, "unenhanced_sommerfeld_coefficient_mJ_per_K2_per_mol_of_atoms": 1.25, "density_g_per_cm3": 12.09, "volume_Å3_per_atom": 14.82, "magnetic_order": "antiferromagnetic", "kind_of_order_is_decided_in_this_method": true, "net_moment_μB_per_formula_unit": 0.0, "formation_energy_with_spin_orbit_eV_per_atom": 0.101, "band_gap_with_spin_orbit_eV": 0.0, "states_at_fermi_level_with_spin_orbit_per_eV_per_atom": 0.53, "dimensions_of_bonding": 3, "is_polar": true, "nearest_neighbours_Å": {"Mo–Fe": 2.61, "W–Fe": 2.61, "Mo–Mo": 2.68}, "neighbours": {"W": "4 Fe (2 at 2.61 and 2 at 3.01 Å), 6 W (4 at 2.68 and 2 at 3.15 Å) and 4 Mo (2 at 2.75 and 2 at 3.13 Å)", "Mo1": "4 Fe (2 at 2.61 and 2 at 3.01 Å) and 10 Mo (6 at 2.68 to 2.74 and 4 at 3.13 to 3.15 Å)", "Mo2": "10 Mo (6 at 2.68 to 2.74 and 4 at 3.13 to 3.15 Å) and 4 W (2 at 2.75 and 2 at 3.13 Å)", "Fe": "4 W (2 at 2.61 and 2 at 3.01 Å), 4 Mo (2 at 2.61 and 2 at 3.01 Å) and 4 Fe at 2.68 Å"}, "lowest_mixture_of_other_formulas": [{"formula": "WMo", "space_group": "Pm-3m", "share_of_atoms": 0.5, "formation_energy_eV_per_atom": -0.008, "structure_is_from": "OQMD"}, {"formula": "Fe", "share_of_atoms": 0.25}, {"formula": "Mo", "share_of_atoms": 0.25}], "energy_above_that_mixture_meV_per_atom": 100}, "structure": {"cell": {"a": 3.148, "b": 4.342, "c": 8.673}, "sites": [["W", "2a", 0, 0, 0], ["Mo", "2a", 0, 0, 0.4805], ["Mo", "2b", 0, 0.5, 0.7398], ["Fe", "2b", 0, 0.5, 0.2403]], "relaxed_in": "r²SCAN", "before_relaxation": {"source": "a calculated one from the Alexandria database", "space_group": "Cmm2", "cell": {"a": 3.16, "b": 4.373, "c": 8.666}, "sites": [["W", "2a", 0, 0, 0], ["Mo", "2a", 0, 0, 0.4771], ["Mo", "2b", 0, 0.5, 0.7379], ["Fe", "2b", 0, 0.5, 0.2386]]}}, "run_times": {"relaxation_and_ground_state": ["The learned potential PET-OMat, first guess at the structure, which DFT may not use (4 atoms): 6 s on 4 vCPUs (AMD EPYC).", "r²SCAN single point, 9 runs: from 11 s (4 atoms, 800 k-points, light settings) to 55 s (8 atoms, 400 k-points, spin-polarised, light settings) on 4 vCPUs (Intel Xeon), summing to 4.3 min.", "r²SCAN single point, 8 runs (spin-polarised): from 18 s (8 atoms, 512 k-points, light settings) to 47 s (16 atoms, 256 k-points, light settings) on 16 vCPUs (Intel Xeon), summing to 4.3 min.", "r²SCAN relaxation (4 atoms, 576 k-points, spin-polarised, 6 steps): 42 s on 4 vCPUs (Intel Xeon).", "r²SCAN relaxation, 4 runs (spin-polarised): from 19 s (8 atoms, 392 k-points, 5 steps) to 67 s (8 atoms, 972 k-points, 4 steps) on 16 vCPUs, summing to 2.9 min.", "r²SCAN single point with band energies (8 atoms, 972 k-points, bands at 330 k-points, spin-polarised): 40 s on 16 vCPUs (Intel Xeon).", "r²SCAN single point with density of states (8 atoms, 162 k-points, 1,296-point k-mesh for the density of states, spin-polarised): 24 s on 16 vCPUs (Intel Xeon).", "r²SCAN+SOC single point with density of states (8 atoms, 162 k-points, 1,296-point k-mesh for the density of states): 49 s on 16 vCPUs (Intel Xeon).", "Together these used 2.8 vCPU-hours."]}}